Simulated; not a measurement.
{"formula": "Ba2Co2ClF7", "space_group": "P2_1/m", "property": "effective masses", "method": {"name": "r²SCAN+U without spin–orbit coupling or phonons, as the bare bands' conductivity masses, averaged over each edge's carriers at 300 K", "program": "The DFT code and BoltzTraP2 26.3.1"}, "notes": ["A carrier's mass is the harmonic mean over directions.", "The distance to the next band is the least at one k-point, among the states within 0.1 eV of the edge.", "A density-of-states mass is that of one band with both spins which would hold as many carriers.", "The moments are held in their order, which a real crystal may have lost at 300 K. Another order, even of nearly the same energy, can halve or double a heavy mass.", "Values are capped at 50 mₑ. A heavier mass is only rough, and the interpolation's noise can make it far too light.", "These masses can depend strongly on the U, and with the same U two codes differed by a quarter in one of our tests. Real carriers in such a crystal may hop as small polarons, which are left out.", "Coordinates of k are in the reciprocal axes of the conventional cell.", "The remaining notes are on the crystal's structure and ground state.", "In our tests on five chlorides and bromides, the gap in r²SCAN with a U was up to 1.5 eV too narrow. We have tested no fluoride, whose gap may be several eV too narrow.", "r²SCAN+U can choose the wrong magnetic order, or give one to a crystal that really has none."], "caution": "Some of these results are doubtful; see the notes after them.", "structure": {"cell": {"a": 7.666, "b": 5.815, "c": 8.943, "beta": 106.96}, "sites": [["Ba", "2e", 0.1662, 0.25, 0.4109], ["Ba", "2e", 0.204, 0.25, 0.9275], ["Co", "2e", 0.6725, 0.25, 0.2664], ["Co", "2e", 0.6859, 0.25, 0.8266], ["Cl", "2e", 0.6212, 0.25, 0.5318], ["F", "2e", 0.7537, 0.25, 0.0672], ["F", "4f", 0.126, 0.5055, 0.159], ["F", "4f", 0.1396, 0.4997, 0.6545], ["F", "4f", 0.4927, 0.0023, 0.1669]], "relaxed_in": "r²SCAN+U (U = 2.3 eV on Co)", "starting_structure": "a measured one from the Crystallography Open Database"}, "values": {"electron_mass_mₑ": "over 50", "electron_masses_by_direction_mₑ": {"along b": "over 50", "at 6° from [10−1]": "over 50", "at 15° from [101]": "over 50"}, "electron_density_of_states_mass_mₑ": 26, "effective_density_of_conduction_states_at_300_K_per_cm3": 3.3e+21, "conduction_bottom_at": "zone-boundary point k = (0.5, 0, −0.5)", "distance_to_the_next_conduction_band_of_its_spin_eV": 0.0, "distance_to_the_conduction_bottom_of_the_other_spin_eV": 0.08, "hole_mass_mₑ": 11, "hole_masses_by_direction_mₑ": {"along c": 5.6, "along b": 13, "normal to the bc plane": "over 50"}, "hole_density_of_states_mass_mₑ": 9.9, "effective_density_of_valence_states_at_300_K_per_cm3": 7.9e+20, "valence_top_at": "near k = (0.5, 0.33, 0)", "distance_to_the_next_valence_band_of_its_spin_eV": 0.0, "distance_to_the_valence_top_of_the_other_spin_eV": 0.07}, "ground_state": {"method": "r²SCAN+U", "program": "dft", "energy_above_hull_meV_per_atom": 0, "magnetic_order": "ferrimagnetic"}, "notes_on_the_results": {"notes": ["Electrons, whose edge lies at the zone-boundary point k = (0.5, 0, −0.5): 110 mₑ along b, 1800 at 6° from [10−1] and 2800 at 15° from [101], with a harmonic mean of 290. Their density-of-states mass, that of one band with both spins which would hold as many carriers as all their valleys do, is 25.7 mₑ. Two bands of one spin meet at the edge. The other spin's edge lies about 0.08 eV higher.", "Holes, whose edge lies at a point near k = (0.5, 0.33, 0): 5.60 mₑ along c, 12.6 along b and 120 normal to the bc plane, with a harmonic mean of 11.3. Their density-of-states mass, that of one band with both spins which would hold as many carriers as all their valleys do, is 9.94 mₑ. At the edge's own wavevector, the next band of its spin lies 0.07 eV lower. Among the states within 0.1 eV of the edge, that vertical distance falls to zero. The other spin's edge lies about 0.07 eV lower.", "HSE06 puts the conduction bottom at zone-boundary point k = (0.5, 0, 0), so the electrons' masses may differ from these.", "The remaining notes are on the crystal's structure and ground state.", "Its opposed Co moments are equal, as in an antiferromagnet, and it counts as ferrimagnetic only because no symmetry relates their sites."], "on_the_method": {"known_error": "We have no test on magnets or on bands as narrow as its electrons' and holes', whose masses depend strongly on the functional and the U, and whose real carriers often hop as small polarons."}}, "run_times": {"this_property": ["r²SCAN+U single point with band energies, 6 runs (24 atoms, 120 k-points, spin-polarised): from 29 s (bands at 2 k-points) to 2.1 min (bands at 320 k-points) on 16 vCPUs (AMD EPYC), summing to 8.0 min.", "BoltzTraP2, band interpolation and Boltzmann transport (24 atoms, 12 bands, 383 irreducible k-points): 5 s on 4 vCPUs (Intel Xeon).", "Together these used 2.1 vCPU-hours."]}}